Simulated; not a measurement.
{"formula": "Rh4IrCu", "space_group": "C2/m", "property": "orbital make-up of the electronic states", "method": {"name": "r²SCAN, with Löwdin's projections of the states", "program": "our DFT code", "known_error": "In our tests on 61 crystals, our DFT code and VASP agreed within 0.05 eV on a centre and 1 point on a share nine times in ten, but another choice of orbitals often changes a share by 10 to 60% of itself, and typically moves a centre by 0.1 eV, or by 0.3 for an early metal's d and 0.7 for a metal's p."}, "notes": ["Our DFT code projects the states on free atoms' orbitals, made orthogonal by Löwdin's method, and our own script averages over energy, so counts and shares are approximate.", "A shell's centre is the mean energy of the middle 80% of its filled states, over all its element's atoms, and its marks are the means around their 10% and 90% points. Its count includes its share of the bonds, so a formally empty shell has one too.", "Energies are from the Fermi level, and states are counted down to −12 eV. A shell may have gaps between its marks, so its centre is a mean and needn't be a level. Weight in a distant band can pull a mark far out, and the centre too.", "Densities of states are of both spins, and are converged to about 5%, except beside narrow peaks and in dips. Those at the Fermi level are averaged over about 0.1 eV, so beside a steep edge they take in its tail.", "The rest of the states lies in shells that aren't named, such as most elements' outer s, or in no orbital, as between the atoms. Most metals' empty p shells aren't projected on, so their neighbours' counts and shares take in part of that weight.", "These states are calculated without spin–orbit coupling, which would split Ir 5d.", "The remaining notes are on the crystal's structure and ground state.", "The magnetic orders were compared without spin–orbit coupling, which is strong on Rh, and can change which is lowest."], "caution": "The crystal's structure or ground state is in some doubt; see the notes after the results.", "structure": {"cell": {"a": 8.472, "b": 3.783, "c": 5.342, "beta": 108.36}, "sites": [["Rh", "4i", 0.3322, 0, 0.1654], ["Rh", "4i", 0.3346, 0, 0.6649], ["Ir", "2a", 0, 0, 0], ["Cu", "2c", 0, 0, 0.5]], "relaxed_in": "r²SCAN", "starting_structure": "a calculated one from the Alexandria database"}, "values": {"filled_shells": {"Rh 4d": {"electrons_per_atom": 8.2, "centre_eV": -3.05, "lower_mark_eV": -5.6, "upper_mark_eV": -0.6}, "Ir 5d": {"electrons_per_atom": 7.8, "centre_eV": -3.45, "lower_mark_eV": -5.8, "upper_mark_eV": -0.7}, "Cu 3d": {"electrons_per_atom": 9.7, "centre_eV": -2.84, "lower_mark_eV": -4.5, "upper_mark_eV": -1.3}}, "states_at_the_fermi_level_per_eV_per_atom": 1.2, "mean_states_per_eV_per_atom_in_ranges_from_the_fermi_level": {"−1.5 to 0 eV": 1.27, "−0.3 to 0 eV": 1.33, "0 to 0.3 eV": 1.25, "0 to 1.5 eV": 0.88}, "shares_at_the_fermi_level_percent": {"Rh 4d": 73, "Ir 5d": 16, "Cu 3d": 6, "the rest": 6}, "states_at_the_fermi_level_per_eV_per_atom_of_its_element": {"Rh 4d": 1.32, "Ir 5d": 1.14, "Cu 3d": 0.4}}, "ground_state": {"method": "r²SCAN", "program": "our DFT code", "energy_above_hull_meV_per_atom": 70, "magnetic_order": "ferromagnetic"}, "notes_on_the_results": {"notes": ["Within 1.5 eV of the Fermi level the density of states, per eV and atom and averaged over about 0.1 eV, is highest (1.40) at −1.30 eV. Within 1.5 eV of the Fermi level it is lowest (0.33) at the upper end of that range.", "The remaining notes are on the crystal's structure and ground state.", "DFT often gives a metal weak moments that the real one lacks, so this one's may not be real."]}, "run_times": {"this_property": ["Our DFT code, r²SCAN single point with density of states (6 atoms, 700 k-points, 4,693-point k-mesh for the density of states, spin-polarised): 92 s on 16 vCPUs (Intel Xeon)."]}}